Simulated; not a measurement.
{"formula": "C6H12ClNO3", "space_group": "P2_1", "property": "relaxed structure and formation energy", "method": {"name": "r²SCAN+rVV10", "program": "dft", "known_error": "On molecular and organic crystals with hydrogen in our tests, none with a Hubbard U, it put 14 formation energies 0.1 eV per atom below their measured enthalpies, and made volumes 5% too small, on average. Its competing phases and elements may have used any of our builds. Put on one zero, their energies agreed within 0.13 meV per atom in nine of ten, but about one magnetic run in fifty ended in another state."}, "notes": ["The hull is built from a list of measured and predicted phases of these elements, in the same method. Most of those were relaxed by a learned potential and then loosely by DFT, which in a few left the potential's cell as it was.", "The formation energy leaves out zero-point energy, which matters with so much hydrogen, and in our tests those of compounds rich in N–H bonds lay 0.06 to 0.19 eV per atom below their measured enthalpies.", "The cohesive energy is relative to free atoms, and not to free molecules.", "An organic compound can lie far above the hull and still keep, since its bonds change only over high barriers.", "The groups are judged by their atoms' distances, and leave out bonds to metals.", "A label such as C1 counts that element's sites, in the structure's order.", "The formation energy is relative to graphite, H₂ molecules, O₂ molecules, N₂ molecules and Cl₂ molecules.", "Our list of phases has no other structure of this formula, so none was compared.", "In a crystal of molecules, the gap in r²SCAN+rVV10 was typically 35 to 45% narrower than by G₀W₀ in our tests."], "structure": {"cell": {"a": 5.611, "b": 10.101, "c": 7.184, "beta": 106.39}, "sites": [["C", "2a", 0.0462, 0, 0.4899], ["C", "2a", 0.055, 0.7982, 0.8825], ["C", "2a", 0.084, 0.9355, 0.8067], ["C", "2a", 0.1373, 0.5828, 0.4397], ["C", "2a", 0.166, 0.5076, 0.2644], ["C", "2a", 0.2797, 0.0174, 0.9468], ["H", "2a", -0.0129, 0.8089, 0.011], ["H", "2a", 0.0533, 0.6806, 0.4021], ["H", "2a", 0.0818, 0.2428, 0.2286], ["H", "2a", 0.1993, 0.5711, 0.152], ["H", "2a", 0.2247, 0.0301, 0.0794], ["H", "2a", 0.2959, 0.1139, 0.8836], ["H", "2a", 0.3181, 0.4363, 0.3101], ["H", "2a", 0.3385, 0.6443, 0.7191], ["H", "2a", 0.3854, 0.7506, 0.0546], ["H", "2a", 0.455, 0.5102, 0.6343], ["H", "2a", 0.4603, 0.9685, 0.9813], ["H", "2a", 0.4843, 0.6634, 0.5431], ["O", "2a", 0.087, 0.0085, 0.3343], ["O", "2a", 0.1664, 0.9174, 0.6293], ["O", "2a", 0.2788, 0.7243, 0.9263], ["N", "2a", 0.3708, 0.6013, 0.5966], ["Cl", "2a", 0.4053, 0.2892, 0.655]], "relaxed_in": "r²SCAN+rVV10", "before_relaxation": {"source": "a measured one from the Crystallography Open Database", "space_group": "P2_1", "cell": {"a": 5.739, "b": 10.168, "c": 7.21, "beta": 106.15}, "sites": [["C", "2a", 0.0461, 0, 0.4893], ["C", "2a", 0.062, 0.7994, 0.8826], ["C", "2a", 0.088, 0.9356, 0.8067], ["C", "2a", 0.1323, 0.5816, 0.4382], ["C", "2a", 0.1577, 0.5061, 0.2631], ["C", "2a", 0.2794, 0.0182, 0.9453], ["H", "2a", 0.0083, 0.807, 0.0014], ["H", "2a", 0.0599, 0.6699, 0.3964], ["H", "2a", 0.065, 0.2509, 0.2145], ["H", "2a", 0.1841, 0.5663, 0.163], ["H", "2a", 0.2368, 0.0283, 0.067], ["H", "2a", 0.2876, 0.105, 0.8884], ["H", "2a", 0.2932, 0.4423, 0.2991], ["H", "2a", 0.331, 0.6389, 0.705], ["H", "2a", 0.37, 0.7489, 0.04], ["H", "2a", 0.431, 0.5239, 0.622], ["H", "2a", 0.4374, 0.9746, 0.97], ["H", "2a", 0.461, 0.6439, 0.549], ["O", "2a", 0.0829, 0.0068, 0.334], ["O", "2a", 0.167, 0.9177, 0.6288], ["O", "2a", 0.2827, 0.7263, 0.925], ["N", "2a", 0.3634, 0.5985, 0.5933], ["Cl", "2a", 0.4064, 0.2871, 0.6513]]}}, "values": {"formation_energy_eV_per_atom": -0.483, "energy_above_hull_meV_per_atom": 146, "cohesive_energy_eV_per_atom": 4.35, "band_gap_eV": 5.07, "gap_is_direct": false, "least_direct_gap_eV": 5.17, "density_g_per_cm3": 1.54, "volume_Å3_per_atom": 8.49, "magnetic_order": "none", "covalent_groups_of_non_metals_per_formula_unit": {"C6H12NO3": 1}, "dimensions_of_bonding": 0, "is_polar": true, "nearest_neighbours_Å": {"H–O": 0.98, "H–N": 1.04, "C–H": 1.09, "C–O": 1.21, "H–Cl": 2.12}, "neighbours": {"C1": "2 O at 1.21 and 1.33 Å (124° apart) and 1 C at 1.52 Å", "C2": "2 H at 1.09 and 1.10 Å (109° apart), 1 O at 1.42 Å and 1 C at 1.52 Å (O–C–C 113°)", "C3": "1 O at 1.48 Å and 3 C (1 at 1.51, 1 at 1.52 and 1 at 1.53 Å)", "C4": "1 H at 1.10 Å, 1 N at 1.48 Å and 2 C at 1.52 Å", "C5": "2 H at 1.09 Å (109° apart) and 2 C at 1.52 and 1.53 Å (C–C–C 102°)", "C6": "3 H at 1.09 Å and 1 C at 1.51 Å", "H1, H2, H3, H4, H5, H6, H7 and H11": "1 C at 1.09 to 1.10 Å", "H8": "1 N at 1.04 Å, facing 1 O at 1.81 Å (N–H···O 178°)", "H9": "1 O at 0.98 Å, facing 1 Cl at 2.12 Å (O–H···Cl 173°)", "H10": "1 N at 1.04 Å, facing 1 Cl at 2.26 Å (N–H···Cl 147°)", "H12": "1 N at 1.04 Å, facing 1 Cl at 2.13 Å (N–H···Cl 159°)", "O1": "1 C at 1.21 Å", "O2": "2 C at 1.33 and 1.48 Å (111° apart)", "O3": "1 H at 0.98 Å and 1 C at 1.42 Å", "N": "3 H at 1.04 Å and 1 C at 1.48 Å", "Cl": "2 H at 2.12 and 2.13 Å (111° apart)"}, "lowest_mixture_of_other_formulas": [{"formula": "H2O", "space_group": "R-3", "share_of_atoms": 0.391, "formation_energy_eV_per_atom": -1.067, "structure_is_from": "the Materials Project"}, {"formula": "NH4Cl", "space_group": "P-43m", "share_of_atoms": 0.261, "formation_energy_eV_per_atom": -0.706, "structure_is_from": "the Materials Project"}, {"formula": "C", "share_of_atoms": 0.239}, {"formula": "CH4", "space_group": "I-43m", "share_of_atoms": 0.109, "formation_energy_eV_per_atom": -0.258, "structure_is_from": "the Materials Project"}], "energy_above_that_mixture_meV_per_atom": 146}, "measured": ["Measured at 90 K: a = 5.739 Å, b = 10.168 Å, c = 7.210 Å and β = 106.15° (Journal of Organic Chemistry, 2009; COD 4024565). The relaxed volume is 3.3% smaller. In the measured cell, the relaxed fractional coordinates put every atom but H within 0.05 Å of its measured place, and every H within 0.25 Å. A measured place of H is often rough, above all where it was found with X-rays, which hardly see H and put it too near the atom that it is bonded to.", "Measured: volume 8.79 Å³/atom (90 K, diffraction)."], "notes_on_the_results": {"notes": ["DFT reaches this structure both by itself and after a learned potential has taken the relaxation's first steps. No distortion of lower symmetry was looked for, except any that an order of spins or orbitals brings, so the crystal may be unstable against one.", "The strongest bonds, judged by their lengths, form separate C₆H₁₂O₃N groups and single Cl atoms, and the shortest contact between those is H–O at 1.81 Å. That joins two of one kind of part, and not parts of different kinds. Between atoms other than H it is O–N at 2.85 Å.", "The relaxed crystal is itself among the listed phases, and the Materials Project or the COD lists a sample in its space group.", "No moments survive from a start with parallel spins.", "The band gap is indirect, from the zone-boundary point k = (0.5, 0, 0) to Γ. The least direct gap lies at Γ. Here k is in the reciprocal axes of the conventional cell."]}, "run_times": {"relaxation_and_ground_state": ["The learned potential PET-MAD, first guess at the structure, which DFT may not use (46 atoms): 35 s on 4 vCPUs (AMD EPYC).", "r²SCAN+rVV10 single point, 2 runs (46 atoms, 24 k-points, spin-polarised): 13 to 15 s each on 16 vCPUs (AMD EPYC).", "r²SCAN+rVV10 relaxation, 4 runs (46 atoms): from 19 s (20 k-points, 6 steps) to 32 s (24 k-points, 12 steps) on 16 vCPUs (AMD EPYC), summing to 93 s.", "r²SCAN+rVV10 single point with band energies, 3 runs (46 atoms, 24 k-points): from 11 s (bands at 9 k-points) to 22 s (bands at 76 k-points) on 16 vCPUs (AMD EPYC), summing to 46 s.", "Together these used 47 vCPU-minutes."]}}